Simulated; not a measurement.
{"step": "PtO(Cp)* → Pt(Cp)* + O*", "abbreviations": {"Cp": "cyclopentadienyl, C5H5"}, "face": "Pt(111)", "about": "Part of a network of reactions for the thermal atomic layer deposition of Pt on itself. The slab was cut from the crystal at rev-vdW-DF2's lattice (a = 3.954 Å), and is 6.8 Å thick, with its lowest 50% of atoms held. In rev-vdW-DF2's tests of this slab with Cl, CO and an adatom, a finer k-mesh than the energies' moved an energy of adsorption by up to 0.02 eV (1.5%), a wider cell (where the site was the same) by 0.03 eV (1.7%), and more held layers by 0.04 eV (2.7%), where the percentages are of those energies' mean size.", "method": "Plane-wave PAW DFT in our DFT code. rev-vdW-DF2 made the structures and vibrations, from starts that learned potentials proposed, and r²SCAN+rVV10, optB88-vdW and RPBE are single points on those structures. optB88-vdW is close kin to rev-vdW-DF2, so their agreement shows little, and RPBE has no dispersion, so it binds large fragments too weakly. A star marks what is adsorbed. Each fragment is alone in its cell on a clean face, where a film that grows is crowded and rough. Energies are electronic, with no zero-point energy unless they say so. The slab is Pt76, with its lowest 38 atoms held, in a cell of 1.29 nm² by 25 Å, with a dipole correction. Its k-mesh is 2×2 shifted for structures and 3×3 shifted for energies, which are extrapolated from a Gaussian smearing of 0.2 eV. Each energy had a search for lower electronic states. rev-vdW-DF2's also tested for a magnet, and the other methods have spin only where it found one. Wavenumbers are with the slab held still, so by the reduced mass the stretch of a bond to one of its atoms is too low, by up to about half where that atom is much the lighter. Reactants and products are each at their lowest found, and apart, from runs that aren't among those timed here. Atoms count as bonded within 1.22 times the sum of their covalent radii plus 0.1 Å, and hollows of different stacking aren't told apart.", "search": "The learned potential PET-MAD began 18 scans and 40 guesses with the bonds half made, and refined the lowest, which it also tried at 24 other places. Another learned potential climbed from 32 copies of the lowest tops. DFT tried 4 of the lowest paths, and a lower one may exist. Moves between sites and conformers are taken to be faster than the step. One calculator jumped between all these structures, which is the likely cause of any warning on its trajectory's energy.", "known_errors": ["Against 15 barriers of small molecules on Ru, Rh, Ir and NiAl, derived from measurements (three are those of functionals that match molecular beams, one of them RPBE), the mean absolute error was 0.41 eV (46% of the mean size) in rev-vdW-DF2, 0.50 (55%) in r²SCAN+rVV10, 0.35 (39%) in optB88-vdW and 0.16 (18%) in RPBE. On average rev-vdW-DF2 put the 7 from the gas 0.56 eV (77%) too low, the 5 splittings on the surface 0.29 eV (31%) too low and the 3 recombinations 0.28 eV (22%) too high. In rev-vdW-DF2, 29 differences between them of over 0.2 eV (0.87 on average) were 58% off, and 86% had the right sign. So rev-vdW-DF2 missed our pass mark (0.2 eV and 25%, with differences under 50% off and 85% right in sign). RPBE met it. Trends between faces are barely tested. No measured case had a halogen, a precursor or a large ligand, or was on Mo or a silicide.", "In all 26 whole reactions that were checked against tabulated enthalpies (of metal halides, carbonyls and RuO₄), all four methods put the way from the gaseous precursor to the film too far uphill, by a mean 1.6 to 1.9 eV a molecule (47% to 57% of the mean size). Their spread doesn't show this error, and how it's shared among the steps is unknown.", "A random 162 steps were searched again on PET-MAD alone, about three times as hard and from another seed. In rev-vdW-DF2 its top was over 0.1 eV lower (about 14% of a typical barrier) in 24, and that much higher in 11. Only 10 of the lower ones were converged saddles that lead to the products, and those were at most 0.5 eV lower.", "As a test of the program alone, VASP made r²SCAN+rVV10 single points on the same structures for 1099 steps of smaller fragments without spin. Its barriers differed from our DFT code's by a mean 0.004 eV (0.6% of their mean size), and by at most 0.03."], "outcome": "The top is a saddle that was converged on DFT's forces, with a negative curvature along its mode. DFT relaxations from its two sides gave the structures before and after it. Those could stop at 0.05 eV/Å, so either may be a shelf and no true minimum.", "top_above_the_reactants_eV": {"rev-vdW-DF2": 0.38, "r²SCAN+rVV10": 0.42, "optB88-vdW": 0.3, "RPBE": 0.24, "range": "0.18 eV, 54% of their mean size (0.12 eV without RPBE)"}, "reaction_energy_eV": {"rev-vdW-DF2": -0.28, "r²SCAN+rVV10": -0.26, "optB88-vdW": -0.36, "RPBE": -0.97, "range": "0.71 eV, 152% of their mean size (0.10 eV without RPBE)", "signs": "agree"}, "rates": {"about": "By transition-state theory, at kT/h over the highest in free energy of the top and the two sides, with no tunnelling, diffusion or count of equivalent paths. Where two fragments meet, a constant is per site, and is to be multiplied by both coverages. The adsorbate's atoms vibrate harmonically on a rigid slab, with imaginary modes and those under 50 cm⁻¹ raised to that, which understates the entropy of what is loosely bound.", "°C": [200, 300, 400], "forward": {"rev-vdW-DF2_zero_point_change_to_the_top_eV": -0.03, "rev-vdW-DF2_prefactor_over_the_top_at_300_°C_per_s": "1.9e+13", "log10_rate_constant_per_s": {"rev-vdW-DF2": [9.5, 10.2, 10.7], "r²SCAN+rVV10": [9.2, 9.9, 10.5], "optB88-vdW": [10.3, 10.9, 11.3], "RPBE": [11.0, 11.5, 11.8], "range": [1.8, 1.6, 1.3], "range_without_RPBE": [1.1, 1.0, 0.8]}}, "backward": {"rev-vdW-DF2_zero_point_change_to_the_top_eV": -0.06, "rev-vdW-DF2_prefactor_over_the_top_at_300_°C_per_s": "4.6e+11", "log10_rate_constant_per_s": {"rev-vdW-DF2": [5.2, 6.4, 7.2], "r²SCAN+rVV10": [5.2, 6.3, 7.1], "optB88-vdW": [5.3, 6.4, 7.2], "RPBE": [-0.5, 1.6, 3.1], "range": [5.8, 4.8, 4.1], "range_without_RPBE": [0.1, 0.1, 0.1]}}}, "in_rev-vdW-DF2": {"apart": {"PtO(Cp)*": "Pt to 3 Pt; C to 1 Pt (×4); O to 1 Pt", "Pt(Cp)*": "Pt to 3 Pt", "O*": "O to 3 Pt"}, "along_the_path": {"before": {"eV_against_the_top_on_the_structures_mesh": -0.03, "parting_Pt1–O12_Å": 2.16, "bonded": "Pt to 3 Pt; C to 1 Pt (×2); O to 2 Pt"}, "top": {"eV_against_the_top_on_the_structures_mesh": 0.0, "parting_Pt1–O12_Å": 2.39, "bonded": "Pt to 3 Pt; C to 1 Pt (×2); O to 2 Pt"}, "after": {"eV_against_the_top_on_the_structures_mesh": -0.34, "parting_Pt1–O12_Å": 3.19, "bonded": "Pt to 3 Pt; C to 1 Pt (×2); O to 3 Pt"}}, "at_the_top": {"bonds_to_the_slab_Å": {"Pt1–Pt(s)": [2.56, 2.66, 2.71], "C2–Pt(s)": [2.1], "C10–Pt(s)": [2.19], "O12–Pt(s)": [2.04, 2.06]}, "own_bonds_Å": {"Pt1–C4": 2.09, "C2–C4": 1.51, "Pt1–C6": 2.2, "C4–C6": 1.47, "C6–C8": 1.42, "C2–C10": 1.51, "C8–C10": 1.43}, "bader_charge_e": -0.42, "bader_charges_e": {"Pt1": 0.21, "C2": -0.04, "C4": -0.05, "C6": -0.08, "C8": -0.01, "C10": -0.07, "O12": -0.72}, "work_function_eV": {"clean": 5.95, "with_it": 4.9}, "d_band_centre_of_the_bonded_atoms_when_clean_eV": -2.18, "largest_move_of_a_slab_atom_Å": 0.21, "wavenumbers_cm-1": "158i 67 80 111 134 138 222 248 334 349 394 432 561 640 717 735 758 783 852 867 907 940 949 1015 1030 1043 1205 1218 1269 1336 1358 2968 2979 3051 3066 3116", "structure_Å": "Pt1 0.00 0.00 1.96; C2 2.02 -2.35 2.19; H3 2.17 -3.37 2.58; C4 0.96 -1.58 2.93; H5 0.20 -2.15 3.48; C6 1.58 -0.36 3.45; H7 1.23 0.24 4.29; C8 2.92 -0.30 2.97; H9 3.62 0.50 3.21; C10 3.26 -1.48 2.24; H11 4.22 -1.96 2.46; O12 -0.39 2.28 1.38; Pt(s) -0.98 -1.65 0.05; Pt(s) -1.38 1.16 0.01; Pt(s) 1.44 0.11 -0.15; Pt(s) 1.62 -2.71 0.16; Pt(s) 3.88 -1.04 0.18; Pt(s) 1.07 2.87 0.05"}}, "notes_on_the_results": {"doubts": ["PtO(Cp)* has a ring that lies on the slab, and holds its Pt by only one carbon, so it's well on the way to splitting."]}, "run_times": ["a search for a fragment's poses with the learned potential PET-MAD (88 atoms): 751 s on 16 vCPUs (AMD EPYC).", "a search for a step's saddles with the learned potential PET-MAD (88 atoms): 1,383 s on 16 vCPUs (Intel Xeon).", "rev-vdW-DF2 search for a saddle and its ends in our DFT code, with the learned potential PET-MAD choosing the steps, 2 runs (88 atoms): 658 to 1,276 s each on 16 vCPUs (AMD EPYC).", "rev-vdW-DF2 relaxation of a slab in our DFT code (76 atoms): 85 s on 16 vCPUs (Intel Xeon).", "rev-vdW-DF2 single point on a slab in our DFT code, with a search for lower electronic states, 3 runs (76 to 88 atoms): 26 to 654 s each on 16 vCPUs (AMD EPYC, Intel Xeon).", "r²SCAN+rVV10 single point on a slab in our DFT code, with a search for lower electronic states, 2 runs (76 to 88 atoms): 201 to 403 s each on 16 vCPUs (AMD EPYC, Intel Xeon).", "optB88-vdW single point on a slab in our DFT code, with a search for lower electronic states, 2 runs (76 to 88 atoms): 106 to 132 s each on 16 vCPUs (AMD EPYC).", "RPBE single point on a slab in our DFT code, with a search for lower electronic states, 2 runs (76 to 88 atoms): 88 to 180 s each on 16 vCPUs (Intel Xeon).", "searches for saddles and their ends with a learned potential, and not DFT (88 atoms): 10 s on one shared H100.", "rev-vdW-DF2 force constants of an adsorbate by finite differences in our DFT code, 2 runs (88 atoms): 1,086 to 1,090 s each on 16 vCPUs (Intel Xeon)."]}